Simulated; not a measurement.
{"formula": "C13H10Cl5NO", "space_group": "P-1", "property": "band gap", "method": {"name": "HSE06, without phonons or spin–orbit coupling, but for the values that name the coupling", "program": "dft", "known_error": "In our tests on crystals of molecules or rare-gas atoms, HSE06's gap was 2 to 4.6 eV narrower than our G₀W₀'s and 3.8 narrower than one measured band gap, though 0.3 above one edge of absorption."}, "notes": ["Coordinates of k are in the reciprocal axes of the conventional cell."], "values": {"band_gap_eV": 4.31, "gap_type": "indirect, but nearly direct", "valence_top_at": "zone-boundary point k = (0, 0, 0.5)", "conduction_bottom_at": "Γ", "least_direct_gap_eV": 4.32, "least_direct_gap_at": "zone-boundary point k = (0, 0, 0.5)", "band_gap_with_spin_orbit_eV": 4.31}, "structure": {"cell": {"a": 7.001, "b": 8.354, "c": 12.767, "alpha": 94.16, "beta": 102.3, "gamma": 100.81}, "sites": [["C", "2i", 0.0078, 0.3075, 0.4394], ["C", "2i", 0.0356, 0.1805, 0.6028], ["C", "2i", 0.0952, 0.409, 0.3631], ["C", "2i", 0.1276, 0.276, 0.5356], ["C", "2i", 0.1956, 0.7619, 0.5828], ["C", "2i", 0.1961, 0.8524, 0.0125], ["C", "2i", 0.2332, 0.9848, 0.954], ["C", "2i", 0.229, 0.8781, 0.1248], ["C", "2i", 0.2722, 0.858, 0.5114], ["C", "2i", 0.296, 0.0363, 0.1814], ["C", "2i", 0.3058, 0.1429, 0.0085], ["C", "2i", 0.338, 0.1674, 0.1207], ["C", "2i", 0.348, 0.343, 0.5659], ["H", "2i", -0.0214, 0.4327, 0.2982], ["H", "2i", 0.1239, 0.158, 0.679], ["H", "2i", 0.1875, 0.526, 0.4047], ["H", "2i", 0.1921, 0.3448, 0.3268], ["H", "2i", 0.2957, 0.7419, 0.6557], ["H", "2i", 0.2558, 0.9822, 0.3282], ["H", "2i", 0.3814, 0.4771, 0.581], ["H", "2i", 0.4194, 0.2953, 0.6382], ["H", "2i", 0.4303, 0.9121, 0.5296], ["H", "2i", 0.4172, 0.3113, 0.5002], ["O", "2i", 0.3275, 0.0683, 0.2877], ["N", "2i", 0.1598, 0.8865, 0.419], ["Cl", "2i", 0.11, 0.6584, 0.9465], ["Cl", "2i", 0.1931, 0.9516, 0.8161], ["Cl", "2i", 0.1936, 0.7134, 0.1967], ["Cl", "2i", 0.3537, 0.3061, 0.9375], ["Cl", "2i", 0.4337, 0.3611, 0.1883]], "relaxed_in": "r²SCAN+rVV10", "starting_structure": "a measured one from the Crystallography Open Database"}, "ground_state": {"method": "r²SCAN+rVV10", "program": "dft", "energy_above_hull_meV_per_atom": 269, "band_gap_eV": 3.45, "magnetic_order": "none"}, "notes_on_the_results": {"notes": ["At their nearest, the two edges' k-points lie 0.25 Å⁻¹ apart.", "Spin–orbit coupling doesn't change the gap in r²SCAN on this structure, and so is taken not to change HSE06's."]}, "run_times": {"this_property": ["HSE06 single point with band energies (60 atoms, 12 k-points, bands at 6 k-points): 23 s on 32 vCPUs (AMD EPYC).", "r²SCAN single point, 2 runs (60 atoms): 5 s (18 k-points) and 25 s (72 k-points) on 16 vCPUs.", "r²SCAN single point with band energies, 2 runs (60 atoms, 18 k-points): 15 s (bands at 44 k-points) and 71 s (bands at 95 k-points) on 16 vCPUs.", "r²SCAN+SOC single point with band energies (60 atoms, 18 k-points, with a search for the band edges over many further k-points): 41 s on 16 vCPUs (Intel Xeon).", "Together these used 54 vCPU-minutes.", "Of these, the runs added for a study of the band edges with spin–orbit coupling (methods run: r²SCAN, r²SCAN+SOC) used 42 vCPU-minutes.", "A calculation may also rest on runs that weren't added for it."]}}